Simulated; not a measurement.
{"formula": "Cs2UOBr5", "space_group": "I4mm", "property": "electric field gradients and quadrupole couplings", "method": {"name": "r²SCAN+U (U = 1 eV on uranium)", "program": "dft", "known_error": "In our tests on 74 crystals, none a known magnet or with a U, 83 quadrupole couplings lay typically 10% from the measured ones, but small ones can be far off, and in four salts with nearly degenerate d orbitals Fe's Mössbauer splittings were mostly 1.6 to 3 times too large."}, "notes": ["The gradients are for atoms at rest. Vzz is the tensor's principal value of largest size. A coupling is the size of eQVzz/h, for the isotope's tabulated quadrupole moment Q (Stone, IAEA, INDC(NDS)-0833, 2021). A site's number counts its element's sites in the structure's order.", "Spin–orbit coupling is left out, which can move the gradients at and beside U. In our tests it moved some heavy elements' by next to nothing, and Bi's in Bi₂Se₃ by over half.", "The gradients are those of the magnetic state, whose order, uneven filling of the orbitals or slight distortion can give a site a gradient or an asymmetry that the structure's symmetry forbids. Where it makes a site's atoms differ, the largest is given. An NQR line leaves out the hyperfine field of that order, which would split it.", "The remaining notes are on the crystal's structure and ground state.", "The ground state's moments on uranium are the spins alone, without the orbital moments that spin–orbit coupling brings. The real moments on uranium, and their order, may be quite different, or they may vanish.", "In our tests on UO₂, CeO₂ and CeF₃, the gap in r²SCAN+U was about 1 to 3 eV too narrow (against the measured gaps in Chen and Kaltsoyannis, J. Phys. Chem. C 126, 11426, 2022; Lukens et al., Chemical Science, 2023; and Itoh et al., Journal of Luminescence, 2009).", "With spin–orbit coupling a gap in r²SCAN+U is usually too narrow, so it needn't be nearer the real one than the gap without.", "r²SCAN+U can choose the wrong magnetic order, or give one to a crystal that really has none."], "caution": "The crystal's structure or ground state is in some doubt; see the notes after the results.", "values": {"sites": {"Cs": {"Vzz_1e21_V_per_m2": 1.64, "asymmetry": 0.29, "isotope": "133Cs", "quadrupole_coupling_size_MHz": 0.136, "highest_NQR_line_MHz": 0.029}, "U": {"Vzz_1e21_V_per_m2": null}, "O": {"Vzz_1e21_V_per_m2": -0.184, "asymmetry": 0.0, "isotope": "17O", "quadrupole_coupling_size_MHz": 0.114, "highest_NQR_line_MHz": 0.034}, "Br1": {"Vzz_1e21_V_per_m2": 12.1, "asymmetry": 0.0, "Vzz_axis": "along c (towards a neighbouring U)", "isotope": "79Br", "quadrupole_coupling_size_MHz": 90.1, "highest_NQR_line_MHz": 45.0}, "Br2": {"Vzz_1e21_V_per_m2": 7.51, "asymmetry": 0.72, "Vzz_axis": "towards a neighbouring U", "isotope": "79Br", "quadrupole_coupling_size_MHz": 56.0, "highest_NQR_line_MHz": 30.3}}}, "structure": {"cell": {"a": 7.978, "c": 10.63}, "sites": [["Cs", "4b", 0, 0.5, 0], ["U", "2a", 0, 0, 0.24], ["O", "2a", 0, 0, 0.0704], ["Br", "2a", 0, 0, 0.498], ["Br", "8c", 0.249, 0.249, 0.2497]], "relaxed_in": "r²SCAN+U (U = 1 eV on uranium)", "starting_structure": "a calculated one from the Alexandria database"}, "ground_state": {"method": "r²SCAN+U", "program": "dft", "energy_above_hull_meV_per_atom": 27, "magnetic_order": "antiferromagnetic", "kind_of_order_is_decided_in_this_method": false}, "notes_on_the_results": {"notes": ["In 10²¹ V/m², Vzz comes out as +2.21 (asymmetry 0.00) at U. That isn't given as a value, since the f shell may be partly filled, and this calculation can't be relied on for which of its orbitals are filled.", "By Löwdin's projections, Br1's p orbital along the axis of Vzz holds 1.65 electrons, and the two across it 1.79 each on average; Br2's p orbital along the axis of Vzz holds 1.71 electrons, and the two across it 1.81 each on average. These counts move charge from anions to cations, so they compare only between sites with like neighbours, and to about 0.03 electron. In our tests an imbalance of under 0.2 electron followed the gradient poorly.", "The remaining notes are on the crystal's structure and ground state.", "The magnetic order is undecided, since the lowest states are too close to rank with confidence. The spins lie 7.8 Å or more apart and hardly couple, so they would be paramagnetic at all but the lowest temperatures.", "The gap depends on the order: in r²SCAN+U and on the same k-points, another state, with a net moment of 1.0 μB per formula unit, has a gap that is 0.06 eV narrower.", "The electrons with a U may settle in several states, and this is the lowest that a search found in this cell."]}, "run_times": {"this_property": ["r²SCAN+U single point with electric field gradients (18 atoms, 64 k-points, spin-polarised): 57 s on 16 vCPUs (Intel Xeon).", "r²SCAN+U single point (18 atoms, 64 k-points, spin-polarised): 67 s on 16 vCPUs (Intel Xeon).", "Together these used 33 vCPU-minutes."]}}